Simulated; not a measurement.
{"formula": "BaCuSeF", "space_group": "P4/nmm", "property": "relaxed structure and ground state", "method": {"name": "PBE", "program": "dft", "in_general": "The crystal is relaxed with density functional theory in a plane-wave PAW code, using PBE, a GGA functional, with spin. DFT starts from a learned potential's guess (PET-MAD or PET-OMat) where that lies near the starting structure, and from the starting structure too where the guess goes far. A few collinear magnetic orders are tried wherever a moment survives, and the relaxation keeps the starting symmetry unless such an order lowers it. All this is at 0 K, for perfectly ordered crystals, without zero-point energy, spin–orbit coupling, a Hubbard U or long-range dispersion forces."}, "structure": {"origin_choice": 2, "cell": {"a": 4.252, "c": 9.225}, "sites": [["Ba", "2c", 0.25, 0.25, 0.3286], ["Cu", "2a", 0.75, 0.25, 0], ["Se", "2c", 0.25, 0.25, 0.8477], ["F", "2b", 0.75, 0.25, 0.5]], "relaxed_in": "PBE", "starting_structure": "a calculated one from the Materials Project", "before_relaxation": {"space_group": "P4/nmm", "origin_choice": 2, "cell": {"a": 4.264, "c": 9.247}, "sites": [["Ba", "2c", 0.25, 0.25, 0.3276], ["Cu", "2a", 0.75, 0.25, 0], ["Se", "2c", 0.25, 0.25, 0.8488], ["F", "2b", 0.75, 0.25, 0.5]]}}, "values": {"volume_Å3_per_atom": 20.85, "density_g_per_cm3": 5.95, "formation_energy_eV_per_atom": -2.031, "band_gap_eV": 1.43, "least_direct_gap_eV": 1.43, "magnetic_order": "none"}, "notes_on_the_results": {"notes": ["Relaxed BaCuSeF: space group P4/nmm, 8 atoms in the primitive cell, 20.85 Å³ per atom, 5.95 g/cm³", "Neighbours: Ba has 4 F at 2.65 Å and 4 Se at 3.42 Å [BaF₄Se₄ square antiprism]. Cu has 4 Se at 2.55 Å and 4 Cu at 3.01 Å [CuSe₄ tetrahedron]. Se has 4 Cu at 2.55 Å and 4 Ba at 3.42 Å. F has 4 Ba at 2.65 Å. The shortest Ba–Cu distance is 3.70 Å.", "Formation energy: −2.031 eV per atom, from bcc Ba (space group Im-3m), fcc Cu (space group Fm-3m), trigonal Se (space group P3_121) and F₂ molecules.", "Magnetism: no moments survive from a start with parallel spins.", "Band gap (PBE): 1.43 eV, direct, at Γ."]}, "run_times": {"this_calculation": ["PBE single point, 2 runs (8 atoms): 6 s (216 k-points) and 9 s (64 k-points, spin-polarised) on 4 vCPUs (AMD EPYC).", "PBE relaxation (8 atoms, 64 k-points, 6 steps): 13 s on 4 vCPUs (AMD EPYC).", "PBE single point with band energies, 2 runs (8 atoms, 64 k-points): 5 s (bands at 3 k-points) and 7 s (bands at 58 k-points) on 4 vCPUs (AMD EPYC).", "Together these used 2.7 vCPU-minutes."]}}